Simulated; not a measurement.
{"formula": "Y2Ru", "space_group": "I4/mcm", "property": "phonon-limited electrical resistivity", "method": {"name": "Harmonic phonons and their coupling to the electrons by linear response in r²SCAN, without spin–orbit coupling, and then the Boltzmann equation, whose result our own script scales to the converged plasma energy", "program": "dft", "known_error": "In our tests it gave 0.35 to 1.6 times the measured resistivities of 37 compounds, and typically 0.85 times."}, "notes": ["The mesh of phonons stands for a supercell 12 Å wide. The electrons' smearing of 0.4 eV, with which the phonons were calculated, can hide a weak charge-density wave. For the sums over the Fermi surface, the phonons and their coupling were interpolated onto a much denser mesh.", "The resistivity that is given without an axis is the inverse of the conductivity's mean over directions, the mean free path is a mean too, and the plasma energy a root mean square.", "In our tests on 20 superconductors, λ in r²SCAN was typically 1.5 times the value inferred from experiment."], "caution": "Some of these results are doubtful; see the notes after them.", "structure": {"cell": {"a": 6.782, "c": 6.372}, "sites": [["Y", "8h", 0.1837, 0.6837, 0], ["Ru", "4a", 0, 0, 0.25]], "relaxed_in": "r²SCAN", "starting_structure": "a calculated one from the Alexandria database"}, "values": {"resistivity_300K_microohm_cm": 41, "resistivity_by_axis_300K_microohm_cm": {"a": 46, "c": 34}, "resistivity_rise_300K_percent_per_K": 0.35, "resistivity_77K_microohm_cm": 8.3, "resistivity_of_8nm_wire_along_best_of_three_axes_300K_microohm_cm": 54, "current_weighted_mean_free_path_300K_nm": 6.1, "drude_lifetime_300K_fs": 11, "electronic_thermal_conductivity_by_wiedemann_franz_300K_W_per_m_K": 18, "plasma_energy_eV": 3.3, "plasma_energy_by_axis_eV": {"a": 3.1, "c": 3.7}, "root_mean_square_fermi_speed_1e6_m_per_s": 0.43, "states_of_both_spins_at_fermi_level_per_eV_per_atom": 0.56, "electron_phonon_coupling_lambda": 0.38, "transport_electron_phonon_coupling": 0.38, "phonon_energy_below_which_half_of_the_transport_coupling_lies_meV": 11, "phonon_energy_below_which_half_of_the_resistivity_at_77K_lies_meV": 10}, "ground_state": {"method": "r²SCAN", "program": "dft", "energy_above_hull_meV_per_atom": 30, "magnetic_order": "none"}, "notes_on_the_results": {"notes": ["The density of states is averaged over much less than 0.1 eV, and a mean over that range differs from it.", "In μΩ cm, the resistivity is 1207 times the transport coupling, λ_tr, over the square of the plasma energy in eV, times 0.98 for how fully 300 K excites the phonons, and times 1.00 for the rest: the current favours the states that scatter least, and the bands change within kT of the Fermi level. The rise with temperature and the value at 77 K are by Ziman's formula, which at 77 K lay 10 to 80% above the full Boltzmann equation in our tests.", "The wire is a square one along c, the best of three directions at right angles, whose walls scatter every electron diffusely. Wires in other directions may differ: in our two tests on cubic metals, they gave up to 7% more in NiAl, and about twice as much in ReO₃.", "The mean free path isn't scaled to the converged plasma energy, and its convergence with the mesh for the Fermi surface wasn't checked. With an eighth of the points on the mesh for the Fermi surface, the resistivity comes out 1% lower, and the wire's differs by 1%. The full mesh's density of states is within 3% of the converged one. The phonons' own mesh wasn't refined."]}, "run_times": {"this_property": ["r²SCAN single point, 2 runs (6 atoms): 4 s (4×4×4 k-mesh) and 7 s (576 k-points) on 4 vCPUs (AMD EPYC).", "r²SCAN relaxation (6 atoms, 256 k-points, 2 steps): 6 s on 4 vCPUs (AMD EPYC).", "r²SCAN DFPT electron–phonon coupling with its ground state, Boltzmann resistivity and Eliashberg equations (6 atoms, 6×6×6 k-mesh, 2×2×2 q-mesh, 18×18×18 fine k- and q-mesh): 21 min on 16 vCPUs (Intel Xeon).", "Together these used 5.6 vCPU-hours."]}}